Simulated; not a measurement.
{"formula": "Li4MgTeO6", "space_group": "C2", "property": "orbital make-up of the electronic states", "method": {"name": "r²SCAN, with Löwdin's projections of the states", "program": "our DFT code", "known_error": "In our tests on 61 crystals, our DFT code and VASP agreed within 0.05 eV on a centre and 1 point on a share nine times in ten, but another choice of orbitals often changes a share by 10 to 60% of itself, and typically moves a centre by 0.1 eV, or by 0.3 for an early metal's d and 0.7 for a metal's p."}, "notes": ["Our DFT code projects the states on free atoms' orbitals, made orthogonal by Löwdin's method, and our own script averages over energy, so counts and shares are approximate.", "A shell's centre is the mean energy of the middle 80% of its filled states, over all its element's atoms, and its marks are the means around their 10% and 90% points. Its count includes its share of the bonds, so a formally empty shell has one too.", "What a shell has below the lowest energy that is counted, as in the 2s bands of N, O and F, is left out, so its count can be short.", "Energies are from the valence-band top, and states are counted down to −12 eV, or −17 for Te 5s. A shell may have gaps between its marks, so its centre is a mean and needn't be a level. Weight in a distant band can pull a mark far out, and the centre too.", "The shares of the highest filled and the lowest empty state are means over any states that are degenerate with them. Those within 0.3 eV can differ, since a flatter band nearby can outweigh that state.", "The rest of the states lies in shells that aren't named, such as most elements' outer s, or in no orbital, as between the atoms. At the lowest empty state it is so large that the named shells are a poor description. Most metals' empty p shells aren't projected on, so their neighbours' counts and shares take in part of that weight.", "These states are calculated without spin–orbit coupling, which would split Te 5p.", "The remaining notes are on the crystal's structure and ground state.", "The gap in r²SCAN is typically 20 to 30% too narrow, by our tests."], "values": {"filled_shells": {"Te 5s": {"electrons_per_atom": 0.7, "centre_eV": -8.6, "lower_mark_eV": -8.8, "upper_mark_eV": -8.5}, "Te 5p": {"electrons_per_atom": 1.3, "centre_eV": -4.77, "lower_mark_eV": -5.1, "upper_mark_eV": -4.1}, "O 2p": {"electrons_per_atom": 5.2, "centre_eV": -1.84, "lower_mark_eV": -4.7, "upper_mark_eV": -0.3}}, "shares_within_0.3_eV_of_the_valence_band_top_percent": {"O 2p": 98, "the rest": 1}, "shares_within_0.3_eV_of_the_conduction_band_bottom_percent": {"O 2p": 38, "Te 5s": 23, "the rest": 39}, "shares_of_the_highest_filled_state_percent": {"O 2p": 99, "the rest": 1}, "shares_of_the_lowest_empty_state_percent": {"O 2p": 34, "Te 5s": 21, "the rest": 45}}, "structure": {"cell": {"a": 5.16, "b": 8.888, "c": 5.129, "beta": 110.13}, "sites": [["Li", "2a", 0, 0, 0], ["Li", "2a", 0, 0.3222, 0], ["Li", "2a", 0, 0.6575, 0], ["Li", "2b", 0, 0.16, 0.5], ["Mg", "2b", 0, 0.8276, 0.5], ["Te", "2b", 0, 0.4935, 0.5], ["O", "4c", 0.2242, 0.6504, 0.7333], ["O", "4c", 0.2312, 0.4902, 0.2751], ["O", "4c", 0.2381, 0.342, 0.7323]], "relaxed_in": "r²SCAN", "starting_structure": "a calculated one from the Open Quantum Materials Database"}, "ground_state": {"method": "r²SCAN", "program": "our DFT code", "energy_above_hull_meV_per_atom": 0, "magnetic_order": "none"}, "run_times": {"this_property": ["Our DFT code, r²SCAN single point with density of states (12 atoms, 180 k-points, 2,028-point k-mesh for the density of states): 40 s on 16 vCPUs (Intel Xeon)."]}}